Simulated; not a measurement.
{"series": "N(CH3)2* + CH3OH* → HN(CH3)2* + CH3O*, on the clean faces of conductors", "what_changes": "the face", "about": "These values are gathered from the members' own records, and the series may have further members that aren't given here. A pair of members is compared in the methods that have both. The methods disagree on it if two put it in opposite orders, each by more than any stated margin, and it's otherwise too close to tell if one is within that margin. Signs are counted likewise. A percentage is null where the mean size is within the margin. Agreement between methods doesn't show that they're right.", "quantities": [{"quantity": "the reaction's energy, in eV", "methods_and_checks": ["Plane-wave PAW DFT. rev-vdW-DF2 made the structures and vibrations, from starts that learned potentials proposed, and r²SCAN+rVV10, optB88-vdW and RPBE are single points on those structures. optB88-vdW is close kin to rev-vdW-DF2, so their agreement shows little, and RPBE has no dispersion, so it binds large fragments too weakly. A star marks what is adsorbed. Each fragment is alone in its cell on a clean face, where a film that grows is crowded and rough. Energies are electronic, with no zero-point energy unless they say so. Against 9 binding energies of H, O and small molecules on Ru, Rh and Ir, derived from measurements, the mean absolute error was 0.33 eV (29% of the mean size) in rev-vdW-DF2, 0.49 (43%) in r²SCAN+rVV10, 0.33 (29%) in optB88-vdW and 0.29 (25%) in RPBE. In rev-vdW-DF2, all of them were too strong. RPBE's error is mostly that of NH₃ and two alkanes, which it binds too weakly or not at all. In rev-vdW-DF2, 7 differences between them of over 0.2 eV (0.61 on average) were 25% off, and 100% had the right sign. So rev-vdW-DF2 missed our pass mark (0.2 eV and 25%, with differences under 50% off and 85% right in sign). Trends between faces are barely tested. No measured case had a halogen, a precursor or a large ligand, or was on Mo or a compound."], "members": [{"member": "Mo(110)", "rev-vdW-DF2": -0.82, "r²SCAN+rVV10": -0.87, "optB88-vdW": -0.87, "RPBE": -0.81}, {"member": "Mo(111)", "rev-vdW-DF2": -0.5, "r²SCAN+rVV10": -0.49, "optB88-vdW": -0.57, "RPBE": -0.67}, {"member": "Mo(321)", "rev-vdW-DF2": -0.52, "r²SCAN+rVV10": -0.53, "optB88-vdW": -0.57, "RPBE": -0.6}, {"member": "W(110)", "rev-vdW-DF2": -0.74, "r²SCAN+rVV10": -0.8, "optB88-vdW": -0.78, "RPBE": -0.72}], "agreement": {"margin": 0.05, "all methods but RPBE": {"on_each_member's_sign": {"agree": 4, "disagree": 0}, "on_each_pair's_order": {"agree": 5, "disagree": 0, "too_close_to_tell": 1}}, "all methods": {"on_each_member's_sign": {"agree": 4, "disagree": 0}, "on_each_pair's_order": {"agree": 4, "disagree": 0, "too_close_to_tell": 2}}, "r²SCAN+rVV10 against rev-vdW-DF2": {"on_each_member's_sign": {"agree": 4, "disagree": 0}, "on_each_pair's_order": {"agree": 5, "disagree": 0, "too_close_to_tell": 1}, "mean_difference": -0.0275, "mean_absolute_difference_as_percent_of_the_mean_size": 5.0, "mean_absolute_difference_in_changes_between_members_as_percent_of_their_mean_size": 21.2}, "optB88-vdW against rev-vdW-DF2": {"on_each_member's_sign": {"agree": 4, "disagree": 0}, "on_each_pair's_order": {"agree": 5, "disagree": 0, "too_close_to_tell": 1}, "mean_difference": -0.0525, "mean_absolute_difference_as_percent_of_the_mean_size": 8.1, "mean_absolute_difference_in_changes_between_members_as_percent_of_their_mean_size": 7.6}, "RPBE against rev-vdW-DF2": {"on_each_member's_sign": {"agree": 4, "disagree": 0}, "on_each_pair's_order": {"agree": 4, "disagree": 0, "too_close_to_tell": 2}, "mean_difference": -0.055, "mean_absolute_difference_as_percent_of_the_mean_size": 10.9, "mean_absolute_difference_in_changes_between_members_as_percent_of_their_mean_size": 55.9}}}, {"quantity": "the barrier, as the rise from the reactants to the highest of them, the top and the products, in eV", "methods_and_checks": ["Plane-wave PAW DFT. rev-vdW-DF2 made the structures and vibrations, from starts that learned potentials proposed, and r²SCAN+rVV10, optB88-vdW and RPBE are single points on those structures. optB88-vdW is close kin to rev-vdW-DF2, so their agreement shows little, and RPBE has no dispersion, so it binds large fragments too weakly. A star marks what is adsorbed. Each fragment is alone in its cell on a clean face, where a film that grows is crowded and rough. Energies are electronic, with no zero-point energy unless they say so. Against 15 barriers of small molecules on Ru, Rh, Ir and NiAl, derived from measurements (three are those of functionals that match molecular beams, one of them RPBE), the mean absolute error was 0.41 eV (46% of the mean size) in rev-vdW-DF2, 0.50 (55%) in r²SCAN+rVV10, 0.35 (39%) in optB88-vdW and 0.16 (18%) in RPBE. On average rev-vdW-DF2 put the 7 from the gas 0.56 eV (77%) too low, the 5 splittings on the surface 0.29 eV (31%) too low and the 3 recombinations 0.28 eV (22%) too high. In rev-vdW-DF2, 29 differences between them of over 0.2 eV (0.87 on average) were 58% off, and 86% had the right sign. So rev-vdW-DF2 missed our pass mark (0.2 eV and 25%, with differences under 50% off and 85% right in sign). RPBE met it. Trends between faces are barely tested. No measured case had a halogen, a precursor or a large ligand, or was on Mo or a silicide."], "members": [{"member": "Mo(110)", "rev-vdW-DF2": 0.44, "r²SCAN+rVV10": 0.47, "optB88-vdW": 0.41, "RPBE": 0.4}, {"member": "Mo(111)", "rev-vdW-DF2": 0.28, "r²SCAN+rVV10": 0.4, "optB88-vdW": 0.2, "RPBE": 0.08}, {"member": "Mo(321)", "rev-vdW-DF2": 0.52, "r²SCAN+rVV10": 0.57, "optB88-vdW": 0.47, "RPBE": 0.45}, {"member": "W(110)", "rev-vdW-DF2": 0.46, "r²SCAN+rVV10": 0.51, "optB88-vdW": 0.43, "RPBE": 0.41}], "agreement": {"margin": 0.05, "all methods but RPBE": {"on_each_member's_sign": {"agree": 4, "disagree": 0}, "on_each_pair's_order": {"agree": 4, "disagree": 0, "too_close_to_tell": 2}}, "all methods": {"on_each_member's_sign": {"agree": 4, "disagree": 0}, "on_each_pair's_order": {"agree": 3, "disagree": 0, "too_close_to_tell": 3}}, "r²SCAN+rVV10 against rev-vdW-DF2": {"on_each_member's_sign": {"agree": 4, "disagree": 0}, "on_each_pair's_order": {"agree": 5, "disagree": 0, "too_close_to_tell": 1}, "mean_difference": 0.0625, "mean_absolute_difference_as_percent_of_the_mean_size": 14.7, "mean_absolute_difference_in_changes_between_members_as_percent_of_their_mean_size": 36.5}, "optB88-vdW against rev-vdW-DF2": {"on_each_member's_sign": {"agree": 4, "disagree": 0}, "on_each_pair's_order": {"agree": 4, "disagree": 0, "too_close_to_tell": 2}, "mean_difference": -0.0475, "mean_absolute_difference_as_percent_of_the_mean_size": 11.2, "mean_absolute_difference_in_changes_between_members_as_percent_of_their_mean_size": 23.0}, "RPBE against rev-vdW-DF2": {"on_each_member's_sign": {"agree": 4, "disagree": 0}, "on_each_pair's_order": {"agree": 3, "disagree": 0, "too_close_to_tell": 3}, "mean_difference": -0.09, "mean_absolute_difference_as_percent_of_the_mean_size": 21.2, "mean_absolute_difference_in_changes_between_members_as_percent_of_their_mean_size": 67.6}}}]}